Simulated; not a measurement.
{"series": "the reactions of one O vacancy (at O71, a vacancy of O) in a stack of amorphous HfO₂ on amorphous SiO₂, by the reagent", "what_changes": "the reagent", "about": "These values are gathered from the members' own records, and the series may have further members that aren't given here. A pair of members is compared in the methods that have both. The methods disagree on it if two put it in opposite orders, each by more than any stated margin, and it's otherwise too close to tell if one is within that margin. Signs are counted likewise. A percentage is null where the mean size is within the margin. Agreement between methods doesn't show that they're right.", "quantities": [{"quantity": "the barrier from the start, in eV", "methods_and_checks": [{"for": ["H that leaves", "a proton that strips its H"], "about": "Plane-wave PAW DFT, with waves that fade out about a cutoff of 510 eV and end at 561, the one k-point (¼, ¼, ¼) and 0.01 eV of Gaussian smearing. A learned potential proposed each route, and r²SCAN and HSE06 each relaxed its ends and its elastic band, unless a member's note says otherwise. The other hybrids are single points on HSE06's path, and the other functionals on r²SCAN's. Each member has its own lowest route, so the partner atoms can differ, as well as what the series changes. A route has a start and an end. Each is this route's own local minimum, with the reactants or the products side by side, and their lowest form can lie well under it. Against 10 measured activation energies of H₂'s reaction with dangling bonds and of the H's loss, with zero-point terms, HSE06 was 0.35 eV off on average (16% of their size). That missed our marks, but beat predicting no change between like cases. The others' mean misses were: HISS 0.36 eV (17%), r²SCAN 0.39 eV (18%). At the Si and Ge of a channel, its barriers counted from H₂ in the gas were on average 0.33 eV too low (21%), and its energies to free an H atom 0.48 eV too high (18%). Some of the measured barriers count from H₂ dissolved in the oxide, which could move that first error by 0.1 eV (6%) either way. Those are all in Si, SiGe, SiC or SiO₂, and no other material's, passivant's or step's energy was checked."}, {"for": ["H₂"], "about": "Plane-wave PAW DFT, with waves that fade out about a cutoff of 510 eV and end at 561, the one k-point (¼, ¼, ¼) and 0.01 eV of Gaussian smearing. A learned potential proposed each route, and r²SCAN and HSE06 each relaxed its ends and its elastic band, unless a member's note says otherwise. The other hybrids are single points on HSE06's path, and the other functionals on r²SCAN's. Each member has its own lowest route, so the partner atoms can differ, as well as what the series changes. A route has a start and an end. Each is this route's own local minimum, with the reactants or the products side by side, and their lowest form can lie well under it. A site alone was relaxed once from the clean stack's structure, with no search for lower forms. Against 10 measured activation energies of H₂'s reaction with dangling bonds and of the H's loss, with zero-point terms, HSE06 was 0.35 eV off on average (16% of their size). That missed our marks, but beat predicting no change between like cases. The others' mean misses were: HISS 0.36 eV (17%), r²SCAN 0.39 eV (18%). At the Si and Ge of a channel, its barriers counted from H₂ in the gas were on average 0.33 eV too low (21%), and its energies to free an H atom 0.48 eV too high (18%). Some of the measured barriers count from H₂ dissolved in the oxide, which could move that first error by 0.1 eV (6%) either way. Those are all in Si, SiGe, SiC or SiO₂, and no other material's, passivant's or step's energy was checked."}], "members": [{"member": "H that leaves", "note": "The step is H in the O vacancy → the vacancy + H on a nearby anion, in a cell of charge +1. In r²SCAN another route's end, with the products placed otherwise, lies 1.03 eV under this one's, so the barrier from there is that much higher.", "HSE06": 2.07, "HISS": 2.32, "r²SCAN": 2.17}, {"member": "H₂", "note": "The step is the O vacancy + H₂ → 2 H on its cations. In HSE06 and r²SCAN the start's H₂ is stretched, so it is bound to the site and not free. In r²SCAN another route's start, with the reactants placed otherwise, lies 0.34 eV under this one's, so the barrier from there is that much higher.", "HSE06": 0.23, "HISS": 0.28, "r²SCAN": 0.18, "r²SCAN+rVV10": 0.19, "RPBE": 0.23}, {"member": "a proton that strips its H", "note": "The step is H in the O vacancy + H on a nearby anion → the vacancy + H₂, in a cell of charge +2. In HSE06 and r²SCAN an atom over 5 Å away moves by over 0.4 Å between the ends, so the energies may include a change in the stack itself. The two paths differ in whether Hf14–O171 changes, so some of the functionals' spread may come from that.", "HSE06": 2.03, "HISS": 2.19, "r²SCAN": 2.0}], "agreement": {"margin": 0.05, "all methods": {"on_each_member's_sign": {"agree": 3, "disagree": 0}, "on_each_pair's_order": {"agree": 2, "disagree": 0, "too_close_to_tell": 1}}, "HISS against HSE06": {"on_each_member's_sign": {"agree": 3, "disagree": 0}, "on_each_pair's_order": {"agree": 2, "disagree": 0, "too_close_to_tell": 1}, "mean_difference": 0.153, "mean_absolute_difference_as_percent_of_the_mean_size": 10.6, "mean_absolute_difference_in_changes_between_members_as_percent_of_their_mean_size": 10.9}, "r²SCAN against HSE06": {"on_each_member's_sign": {"agree": 3, "disagree": 0}, "on_each_pair's_order": {"agree": 2, "disagree": 0, "too_close_to_tell": 1}, "mean_difference": 0.00667, "mean_absolute_difference_as_percent_of_the_mean_size": 4.2, "mean_absolute_difference_in_changes_between_members_as_percent_of_their_mean_size": 8.2}}}, {"quantity": "the reverse barrier, in eV", "methods_and_checks": [{"for": ["H that leaves", "a proton that strips its H"], "about": "Plane-wave PAW DFT, with waves that fade out about a cutoff of 510 eV and end at 561, the one k-point (¼, ¼, ¼) and 0.01 eV of Gaussian smearing. A learned potential proposed each route, and r²SCAN and HSE06 each relaxed its ends and its elastic band, unless a member's note says otherwise. The other hybrids are single points on HSE06's path, and the other functionals on r²SCAN's. Each member has its own lowest route, so the partner atoms can differ, as well as what the series changes. A route has a start and an end. Each is this route's own local minimum, with the reactants or the products side by side, and their lowest form can lie well under it. Against 10 measured activation energies of H₂'s reaction with dangling bonds and of the H's loss, with zero-point terms, HSE06 was 0.35 eV off on average (16% of their size). That missed our marks, but beat predicting no change between like cases. The others' mean misses were: HISS 0.36 eV (17%), r²SCAN 0.39 eV (18%). At the Si and Ge of a channel, its barriers counted from H₂ in the gas were on average 0.33 eV too low (21%), and its energies to free an H atom 0.48 eV too high (18%). Some of the measured barriers count from H₂ dissolved in the oxide, which could move that first error by 0.1 eV (6%) either way. Those are all in Si, SiGe, SiC or SiO₂, and no other material's, passivant's or step's energy was checked."}, {"for": ["H₂"], "about": "Plane-wave PAW DFT, with waves that fade out about a cutoff of 510 eV and end at 561, the one k-point (¼, ¼, ¼) and 0.01 eV of Gaussian smearing. A learned potential proposed each route, and r²SCAN and HSE06 each relaxed its ends and its elastic band, unless a member's note says otherwise. The other hybrids are single points on HSE06's path, and the other functionals on r²SCAN's. Each member has its own lowest route, so the partner atoms can differ, as well as what the series changes. A route has a start and an end. Each is this route's own local minimum, with the reactants or the products side by side, and their lowest form can lie well under it. A site alone was relaxed once from the clean stack's structure, with no search for lower forms. Against 10 measured activation energies of H₂'s reaction with dangling bonds and of the H's loss, with zero-point terms, HSE06 was 0.35 eV off on average (16% of their size). That missed our marks, but beat predicting no change between like cases. The others' mean misses were: HISS 0.36 eV (17%), r²SCAN 0.39 eV (18%). At the Si and Ge of a channel, its barriers counted from H₂ in the gas were on average 0.33 eV too low (21%), and its energies to free an H atom 0.48 eV too high (18%). Some of the measured barriers count from H₂ dissolved in the oxide, which could move that first error by 0.1 eV (6%) either way. Those are all in Si, SiGe, SiC or SiO₂, and no other material's, passivant's or step's energy was checked."}], "members": [{"member": "H that leaves", "note": "The step is H in the O vacancy → the vacancy + H on a nearby anion, in a cell of charge +1. In r²SCAN another route's end, with the products placed otherwise, lies 1.03 eV under this one's, so the barrier from there is that much higher.", "HSE06": 0.08, "HISS": 0.15, "r²SCAN": 0.04}, {"member": "H₂", "note": "The step is the O vacancy + H₂ → 2 H on its cations. In HSE06 and r²SCAN the start's H₂ is stretched, so it is bound to the site and not free. In r²SCAN another route's start, with the reactants placed otherwise, lies 0.34 eV under this one's, so the barrier from there is that much higher.", "HSE06": 1.4, "HISS": 1.59, "r²SCAN": 1.37, "r²SCAN+rVV10": 1.37, "RPBE": 1.23}, {"member": "a proton that strips its H", "note": "The step is H in the O vacancy + H on a nearby anion → the vacancy + H₂, in a cell of charge +2. In HSE06 and r²SCAN an atom over 5 Å away moves by over 0.4 Å between the ends, so the energies may include a change in the stack itself. The two paths differ in whether Hf14–O171 changes, so some of the functionals' spread may come from that.", "HSE06": 1.65, "HISS": 1.72, "r²SCAN": 1.64}], "agreement": {"margin": 0.05, "all methods": {"on_each_member's_sign": {"agree": 2, "disagree": 0, "too_close_to_tell": 1}, "on_each_pair's_order": {"agree": 3, "disagree": 0}}, "HISS against HSE06": {"on_each_member's_sign": {"agree": 3, "disagree": 0}, "on_each_pair's_order": {"agree": 3, "disagree": 0}, "mean_difference": 0.11, "mean_absolute_difference_as_percent_of_the_mean_size": 10.5, "mean_absolute_difference_in_changes_between_members_as_percent_of_their_mean_size": 7.6}, "r²SCAN against HSE06": {"on_each_member's_sign": {"agree": 2, "disagree": 0, "too_close_to_tell": 1}, "on_each_pair's_order": {"agree": 3, "disagree": 0}, "mean_difference": -0.0267, "mean_absolute_difference_as_percent_of_the_mean_size": 2.6, "mean_absolute_difference_in_changes_between_members_as_percent_of_their_mean_size": 1.9}}}, {"quantity": "the reaction energy, in eV", "methods_and_checks": [{"for": ["H that leaves", "a proton that strips its H"], "about": "Plane-wave PAW DFT, with waves that fade out about a cutoff of 510 eV and end at 561, the one k-point (¼, ¼, ¼) and 0.01 eV of Gaussian smearing. A learned potential proposed each route, and r²SCAN and HSE06 each relaxed its ends and its elastic band, unless a member's note says otherwise. The other hybrids are single points on HSE06's path, and the other functionals on r²SCAN's. Each member has its own lowest route, so the partner atoms can differ, as well as what the series changes. A route has a start and an end. Each is this route's own local minimum, with the reactants or the products side by side, and their lowest form can lie well under it. Against 10 measured activation energies of H₂'s reaction with dangling bonds and of the H's loss, with zero-point terms, HSE06 was 0.35 eV off on average (16% of their size). That missed our marks, but beat predicting no change between like cases. The others' mean misses were: HISS 0.36 eV (17%), r²SCAN 0.39 eV (18%). At the Si and Ge of a channel, its barriers counted from H₂ in the gas were on average 0.33 eV too low (21%), and its energies to free an H atom 0.48 eV too high (18%). Some of the measured barriers count from H₂ dissolved in the oxide, which could move that first error by 0.1 eV (6%) either way. Those are all in Si, SiGe, SiC or SiO₂, and no other material's, passivant's or step's energy was checked."}, {"for": ["H₂"], "about": "Plane-wave PAW DFT, with waves that fade out about a cutoff of 510 eV and end at 561, the one k-point (¼, ¼, ¼) and 0.01 eV of Gaussian smearing. A learned potential proposed each route, and r²SCAN and HSE06 each relaxed its ends and its elastic band, unless a member's note says otherwise. The other hybrids are single points on HSE06's path, and the other functionals on r²SCAN's. Each member has its own lowest route, so the partner atoms can differ, as well as what the series changes. A route has a start and an end. Each is this route's own local minimum, with the reactants or the products side by side, and their lowest form can lie well under it. A site alone was relaxed once from the clean stack's structure, with no search for lower forms. Against 10 measured activation energies of H₂'s reaction with dangling bonds and of the H's loss, with zero-point terms, HSE06 was 0.35 eV off on average (16% of their size). That missed our marks, but beat predicting no change between like cases. The others' mean misses were: HISS 0.36 eV (17%), r²SCAN 0.39 eV (18%). At the Si and Ge of a channel, its barriers counted from H₂ in the gas were on average 0.33 eV too low (21%), and its energies to free an H atom 0.48 eV too high (18%). Some of the measured barriers count from H₂ dissolved in the oxide, which could move that first error by 0.1 eV (6%) either way. Those are all in Si, SiGe, SiC or SiO₂, and no other material's, passivant's or step's energy was checked."}], "members": [{"member": "H that leaves", "note": "The step is H in the O vacancy → the vacancy + H on a nearby anion, in a cell of charge +1. In r²SCAN another route's end, with the products placed otherwise, lies 1.03 eV under this one's, so the barrier from there is that much higher.", "HSE06": 1.99, "HISS": 2.18, "r²SCAN": 2.13}, {"member": "H₂", "note": "The step is the O vacancy + H₂ → 2 H on its cations. In HSE06 and r²SCAN the start's H₂ is stretched, so it is bound to the site and not free. In r²SCAN another route's start, with the reactants placed otherwise, lies 0.34 eV under this one's, so the barrier from there is that much higher.", "HSE06": -1.17, "HISS": -1.31, "r²SCAN": -1.18, "r²SCAN+rVV10": -1.18, "RPBE": -1.0}, {"member": "a proton that strips its H", "note": "The step is H in the O vacancy + H on a nearby anion → the vacancy + H₂, in a cell of charge +2. In HSE06 and r²SCAN an atom over 5 Å away moves by over 0.4 Å between the ends, so the energies may include a change in the stack itself. The two paths differ in whether Hf14–O171 changes, so some of the functionals' spread may come from that.", "HSE06": 0.39, "HISS": 0.48, "r²SCAN": 0.37}], "agreement": {"margin": 0.05, "all methods": {"on_each_member's_sign": {"agree": 3, "disagree": 0}, "on_each_pair's_order": {"agree": 3, "disagree": 0}}, "HISS against HSE06": {"on_each_member's_sign": {"agree": 3, "disagree": 0}, "on_each_pair's_order": {"agree": 3, "disagree": 0}, "mean_difference": 0.0467, "mean_absolute_difference_as_percent_of_the_mean_size": 11.8, "mean_absolute_difference_in_changes_between_members_as_percent_of_their_mean_size": 10.4}, "r²SCAN against HSE06": {"on_each_member's_sign": {"agree": 3, "disagree": 0}, "on_each_pair's_order": {"agree": 3, "disagree": 0}, "mean_difference": 0.0367, "mean_absolute_difference_as_percent_of_the_mean_size": 4.8, "mean_absolute_difference_in_changes_between_members_as_percent_of_their_mean_size": 5.1}}}]}